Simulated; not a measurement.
{"formula": "Si3N4", "space_group": "Fd-3m", "property": "orbital make-up of the electronic states", "method": {"name": "r²SCAN, with Löwdin's projections of the states", "program": "our DFT code", "known_error": "In our tests on 61 crystals, our DFT code and VASP agreed within 0.05 eV on a centre and 1 point on a share nine times in ten, but another choice of orbitals often changes a share by 10 to 60% of itself, and typically moves a centre by 0.1 eV, or by 0.3 for an early metal's d and 0.7 for a metal's p."}, "notes": ["Our DFT code projects the states on free atoms' orbitals, made orthogonal by Löwdin's method, and our own script averages over energy, so counts and shares are approximate.", "A shell's centre is the mean energy of the middle 80% of its filled states, over all its element's atoms, and its marks are the means around their 10% and 90% points. Its count includes its share of the bonds, so a formally empty shell has one too.", "What a shell has below the lowest energy that is counted, as in the 2s bands of N, O and F, is left out, so its count can be short.", "Energies are from the valence-band top, and states are counted down to −12 eV. A shell may have gaps between its marks, so its centre is a mean and needn't be a level. Weight in a distant band can pull a mark far out, and the centre too.", "The shares of the highest filled and the lowest empty state are means over any states that are degenerate with them. Those within 0.3 eV can differ, since a flatter band nearby can outweigh that state.", "The remaining notes are on the crystal's structure and ground state.", "The gap in r²SCAN is typically 20 to 30% too narrow, by our tests."], "caution": "Some of these results are doubtful; see the notes after them.", "values": {"filled_shells": {"Si 3p": {"electrons_per_atom": 1.1, "centre_eV": -4.7, "lower_mark_eV": -7.8, "upper_mark_eV": -1.7}, "N 2p": {"electrons_per_atom": 4.5, "centre_eV": -3.55, "lower_mark_eV": -7.9, "upper_mark_eV": -0.6}}, "shares_within_0.3_eV_of_the_valence_band_top_percent": {"N 2p": 93, "Si 3p": 4, "the rest": 3}, "shares_within_0.3_eV_of_the_conduction_band_bottom_percent": {"Si 3p": 42, "N 2p": 6, "the rest": 52}, "shares_of_the_highest_filled_state_percent": {"N 2p": 93, "Si 3p": 5, "the rest": 2}, "shares_of_the_lowest_empty_state_percent": {"Si 3p": 42, "N 2p": 6, "the rest": 53}}, "structure": {"origin_choice": 2, "cell": {"a": 7.73}, "sites": [["Si", "8a", 0.125, 0.125, 0.125], ["Si", "16d", 0.5, 0.5, 0.5], ["N", "32e", 0.2574, 0.2574, 0.2574]], "relaxed_in": "r²SCAN", "starting_structure": "a calculated one from the Open Quantum Materials Database"}, "ground_state": {"method": "r²SCAN", "program": "our DFT code", "energy_above_hull_meV_per_atom": 161, "magnetic_order": "none"}, "notes_on_the_results": {"notes": ["The rest of the states lies in shells that aren't named, such as most elements' outer s, or in no orbital, as between the atoms. At the conduction-band bottom it is so large that the named shells are a poor description.", "The remaining notes are on the crystal's structure and ground state.", "The crystal lies 161 meV per atom above another structure of this formula, a measured one (COD 2102550) in space group P6_3/m."]}, "run_times": {"this_property": ["Our DFT code, r²SCAN single point with density of states (14 atoms, 6×6×6 k-mesh, 13×13×13 k-mesh for the density of states): 5 s on 16 vCPUs (AMD EPYC)."]}}